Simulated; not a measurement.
{"material": "amorphous SiO₂/largely crystalline HfO₂ with an oxide layer of 75% Ac and 25% Gd", "family": "dipole layers between amorphous silica and largely crystalline hafnia", "design": {"dopant": "Gd", "codopant": "Ac", "share": 75}, "added_cations_1e14_per_cm2": {"Ac": 5.44, "Gd": 1.81}, "method": "Learned potentials made this structure. NEP89 quenched the two films, and PET-MAD relaxed them, and then, with every mass set to 25 u, melted the middle of the stack at 5000 K, held it at 3200 K for 4.5 ps, cooled it to 1400 K in 9 ps and then to 100 K, and relaxed it. r²SCAN in VASP at 420 eV (PAW, Γ point, dipole correction) then relaxed it for up to 12 steps, towards 0.12 eV/Å. Atoms tagged 0 stayed where the potentials put them, and those tagged 2 moved as one body. A threshold shift is the vacuum step of a blank, which is the same stack with a layer of HfO₂, less this stack's. The learned potential is poor for open 4f shells, so it melted Y in place of Gd, and only the DFT relaxation tells the two apart. There Gd is trivalent, with its 4f electrons held in the core, so their levels are left out of the gap. Our DFT code has no PAW file of Eu, Gd or Yb with 4f in the core, so VASP calculated these cells. The undoped ones are our DFT code's.", "check_against_measurements": "This method missed its check: for six elements, differences between mean shifts were 0.32 V off, where 0.25 was allowed and predicting no change gives 0.44. That supports a large change's direction, and not its size. The other quantities are unchecked. No measured shift was compared for Ac. Measured with Gd alone, in other stacks: about −0.35 V from a cap of unknown dose, though +0.11 V without the gate's silicon overlayer (Caraveo-Frescas et al., Applied Physics Letters, 2012).", "limits": "There is no silicon channel, gate metal or fixed charge, and the layer was put at the interface by hand. The potentials have no explicit long-range electrostatics. PET-MAD's energies favour large dipoles more than r²SCAN's do, so it probably exaggerates differences between layers. The slab's free faces can set its gap. The melt's height is fixed by an assumed volume for each oxide, which the added thickness mostly repeats.", "note": "This is one small glass. Its step scatters from glass to glass by 0.6 to 1.2 V, depending on the layer, so only the mean of many is a prediction. A state's shares are of its weight inside VASP's PAW spheres, and another division would give other shares.", "zero_of_the_shifts": "The blank only adds HfO₂ to HfO₂, which should shift nothing, yet its vacuum step lies 0.26 ± 0.05 V from that of the stack with no layer, for an unknown cause. So the zero of these shifts is unsure by about that much, and those from the blank were mostly more negative than the measured ones.", "threshold_shift_of_all_cells_V": {"mean": -0.62, "standard_error": 0.065, "cells": 128, "mean_from_the_stack_with_no_layer": -0.355}, "r2SCAN": {"vacuum_step_hafnia_less_silica_eV": -0.145, "slab_gap_eV": 4.188, "highest_filled_state_shares": {"O": 0.86, "Si": 0.0, "Hf": 0.04, "Gd": 0.01, "Ac": 0.09}, "lowest_empty_state_shares": {"O": 0.52, "Si": 0.3, "Hf": 0.03, "Gd": 0.04, "Ac": 0.12}, "threshold_shift_V": -1.696, "largest_force_left_eV_per_angstrom": 0.151, "dopants": {"Ac": {"effective_coordination_number": 5.28, "oxygen_bond_angstrom": 2.524, "share_of_its_oxygens_on_Si": 0.42, "share_of_its_oxygens_on_Hf": 0.62}, "Gd": {"effective_coordination_number": 5.0, "oxygen_bond_angstrom": 2.263, "share_of_its_oxygens_on_Si": 0.6, "share_of_its_oxygens_on_Hf": 0.4}}, "Si_O_Si_bridges": 42, "oxygens_on_one_Si": 12, "O_O_bonds": 0}, "structure_from_the_learned_potentials": {"cell_angstrom": [10.5, 10.5, 30.0], "elements": "O Si O Si O O Si Si O Si O Si O O O O Si O O O O Si Si O O O Si O O O O O Si O O O O Si O O O O Si O O Si Si Si O O O Si O O Si O O O O O O Si Si O O O O O Si Si Si Si O Hf O O Hf O O O Hf Hf O O O Hf O Hf O Hf O O Hf O O O O Hf O O O O O Hf Hf O O Hf Hf O O Hf Hf O Hf O O Hf O O O O O O O O Hf O Hf O Hf O O O O O O Hf O O O Hf Hf Hf O Gd Gd O O O O Ac O Ac O Ac O O Ac Ac Ac O O O", "tags": "00111000011111000101011110011001010101110110101111110011011000000000001111222222211212111121222212111111212122222222212111122221112212121111211111111111111111111111", "positions_angstrom": [[10.264, 2.8, 5.497], [2.263, 7.018, 7.041], [8.363, 9.288, 12.726], [7.487, 0.148, 12.41], [3.488, 6.813, 11.161], [3.798, 2.827, 8.286], [10.419, 5.594, 7.536], [8.931, 3.667, 6.005], [3.517, 6.931, 6.038], [9.352, 8.371, 13.744], [4.699, 1.172, 10.167], [3.749, 2.427, 9.832], [9.113, 4.269, 12.094], [4.34, 8.933, 10.074], [2.628, 7.058, 8.621], [5.298, 7.05, 7.862], [6.586, 6.3, 8.454], [8.277, 1.533, 12.11], [7.691, 7.498, 8.519], [8.788, 6.451, 10.65], [1.378, 5.684, 6.858], [1.338, 2.152, 14.392], [3.015, 7.824, 10.028], [9.123, 2.567, 9.996], [1.128, 2.114, 12.756], [4.754, 1.205, 6.345], [3.985, 2.627, 6.682], [6.516, 10.099, 11.092], [2.731, 0.049, 12.287], [5.816, 10.239, 8.315], [1.142, 0.468, 6.127], [0.449, 0.326, 10.954], [9.658, 3.0, 8.567], [5.253, 0.751, 15.949], [2.437, 2.69, 6.133], [6.2, 2.9, 14.855], [10.167, 6.987, 8.313], [8.819, 5.907, 12.215], [4.289, 3.763, 10.56], [9.857, 6.942, 12.959], [7.506, 3.908, 5.219], [2.317, 2.093, 10.471], [5.347, 10.242, 9.887], [3.308, 9.922, 7.437], [2.385, 1.046, 14.977], [5.055, 7.336, 6.274], [0.531, 9.548, 9.994], [9.072, 7.449, 9.407], [6.858, 3.455, 11.032], [7.946, 1.159, 15.988], [9.545, 8.888, 9.944], [5.657, 4.529, 10.977], [1.452, 8.335, 6.533], [1.031, 9.946, 8.533], [1.721, 1.09, 11.64], [6.595, 0.426, 13.72], [5.306, 8.948, 6.051], [6.149, 5.748, 9.946], [7.446, 6.161, 12.999], [5.923, 6.235, 5.409], [10.247, 4.506, 8.719], [1.723, 9.815, 7.112], [6.281, 4.722, 5.98], [6.855, 5.044, 7.47], [4.933, 3.802, 6.052], [8.547, 2.899, 7.388], [9.44, 5.187, 6.315], [0.447, 2.175, 7.982], [0.943, 2.064, 6.412], [4.836, 10.209, 7.009], [6.55, 1.321, 15.159], [8.374, 2.984, 11.364], [2.426, 5.452, 19.005], [0.498, 9.487, 19.126], [0.607, 6.452, 24.717], [0.601, 8.894, 24.779], [9.356, 2.506, 24.356], [2.352, 6.502, 22.759], [4.102, 6.451, 24.716], [2.353, 1.254, 22.775], [2.352, 7.748, 24.348], [3.952, 4.002, 19.33], [9.366, 0.318, 18.866], [9.353, 9.226, 22.966], [4.363, 7.641, 20.147], [5.855, 2.506, 24.357], [4.076, 10.432, 21.116], [5.891, 0.832, 20.525], [7.752, 3.784, 17.39], [2.528, 6.724, 20.581], [5.85, 6.506, 22.758], [4.083, 3.545, 17.487], [0.606, 5.089, 23.241], [2.353, 3.972, 22.959], [7.604, 8.894, 24.781], [0.604, 3.651, 24.775], [7.652, 10.495, 21.193], [9.353, 7.75, 24.349], [7.279, 2.313, 20.141], [7.409, 7.594, 20.017], [10.216, 8.398, 20.546], [5.538, 7.368, 16.585], [4.416, 2.238, 20.153], [9.409, 3.22, 16.325], [4.103, 10.341, 23.257], [0.59, 0.424, 21.001], [9.356, 6.502, 22.762], [0.614, 4.37, 19.32], [7.605, 10.342, 23.259], [5.855, 3.977, 22.962], [7.605, 1.209, 24.734], [2.354, 2.504, 24.357], [0.603, 10.341, 23.258], [9.357, 3.972, 22.957], [7.607, 5.088, 23.238], [0.607, 1.207, 24.733], [4.102, 8.892, 24.777], [9.152, 1.251, 20.612], [4.105, 1.206, 24.732], [0.363, 4.08, 17.342], [4.04, 5.276, 21.122], [2.011, 6.62, 14.514], [10.114, 8.581, 17.561], [5.855, 9.23, 22.969], [7.607, 3.651, 24.772], [5.854, 1.258, 22.775], [5.853, 7.748, 24.348], [5.192, 5.205, 12.34], [9.159, 6.803, 20.658], [2.03, 3.067, 19.947], [4.103, 5.088, 23.24], [2.352, 9.227, 22.966], [7.655, 5.239, 21.152], [9.354, 1.253, 22.776], [9.2, 4.856, 15.31], [7.602, 6.454, 24.712], [2.185, 0.248, 18.888], [2.526, 1.228, 20.594], [0.642, 5.617, 21.017], [6.053, 10.324, 18.841], [4.103, 3.649, 24.773], [7.779, 4.089, 19.361], [3.92, 7.085, 15.473], [5.892, 6.481, 20.632], [1.636, 8.501, 10.549], [2.346, 9.501, 14.172], [4.035, 2.67, 15.646], [9.331, 5.58, 19.047], [4.291, 8.159, 13.87], [5.868, 4.957, 19.25], [0.231, 9.087, 14.126], [2.744, 5.122, 12.917], [10.414, 2.053, 15.086], [3.995, 9.197, 18.246], [4.379, 5.192, 14.906], [0.255, 6.727, 16.136], [8.588, 7.928, 15.112], [1.991, 8.104, 19.264], [7.897, 9.593, 17.319], [6.8, 5.312, 15.446], [5.698, 7.608, 12.102], [2.695, 8.458, 16.292], [2.162, 3.535, 14.624], [9.65, 3.102, 19.92]]}, "structure_after_r2SCAN": {"cell_angstrom": [10.5, 10.5, 30.0], "elements": "O Si O Si O O Si Si O Si O Si O O O O Si O O O O Si Si O O O Si O O O O O Si O O O O Si O O O O Si O O Si Si Si O O O Si O O Si O O O O O O Si Si O O O O O Si Si Si Si O Hf O O Hf O O O Hf Hf O O O Hf O Hf O Hf O O Hf O O O O Hf O O O O O Hf Hf O O Hf Hf O O Hf Hf O Hf O O Hf O O O O O O O O Hf O Hf O Hf O O O O O O Hf O O O Hf Hf Hf O Gd Gd O O O O Ac O Ac O Ac O O Ac Ac Ac O O O", "tags": "00111000011111000101011110011001010101110110101111110011011000000000001111222222211212111121222212111111212122222222212111122221112212121111211111111111111111111111", "positions_angstrom": [[10.264, 2.8, 5.497], [2.263, 7.018, 7.041], [8.328, 9.229, 12.664], [7.488, 0.115, 12.377], [3.478, 6.816, 11.146], [3.798, 2.827, 8.286], [10.419, 5.594, 7.536], [8.931, 3.667, 6.005], [3.517, 6.931, 6.038], [9.348, 8.33, 13.677], [4.717, 1.19, 10.156], [3.758, 2.44, 9.838], [9.134, 4.244, 12.055], [4.296, 8.957, 10.034], [2.628, 7.058, 8.621], [5.298, 7.05, 7.862], [6.586, 6.3, 8.454], [8.27, 1.503, 12.074], [7.691, 7.498, 8.519], [8.844, 6.399, 10.592], [1.378, 5.684, 6.858], [1.305, 2.138, 14.364], [3.0, 7.83, 10.032], [9.096, 2.553, 9.972], [1.149, 2.124, 12.718], [4.754, 1.205, 6.345], [3.985, 2.627, 6.682], [6.501, 10.078, 11.062], [2.749, 0.043, 12.219], [5.816, 10.239, 8.315], [1.142, 0.468, 6.127], [0.438, 0.344, 10.934], [9.658, 3.0, 8.567], [5.254, 0.74, 15.899], [2.437, 2.69, 6.133], [6.158, 2.891, 14.718], [10.167, 6.987, 8.313], [8.83, 5.879, 12.163], [4.301, 3.773, 10.554], [9.876, 6.904, 12.897], [7.506, 3.908, 5.219], [2.313, 2.09, 10.426], [5.327, 10.245, 9.886], [3.308, 9.922, 7.437], [2.374, 1.046, 14.93], [5.055, 7.336, 6.274], [0.513, 9.556, 9.995], [9.071, 7.453, 9.398], [6.855, 3.465, 11.041], [7.92, 1.256, 15.918], [9.526, 8.902, 9.917], [5.656, 4.547, 11.003], [1.452, 8.335, 6.533], [1.031, 9.946, 8.533], [1.729, 1.094, 11.611], [6.592, 0.392, 13.68], [5.306, 8.948, 6.051], [6.148, 5.745, 9.938], [7.44, 6.177, 12.88], [5.923, 6.235, 5.409], [10.247, 4.506, 8.719], [1.723, 9.815, 7.112], [6.281, 4.722, 5.98], [6.855, 5.044, 7.47], [4.933, 3.802, 6.052], [8.547, 2.899, 7.388], [9.44, 5.187, 6.315], [0.447, 2.175, 7.982], [0.943, 2.064, 6.412], [4.836, 10.209, 7.009], [6.519, 1.338, 15.084], [8.364, 2.964, 11.357], [2.332, 5.583, 18.839], [0.434, 9.624, 19.026], [0.543, 6.644, 24.553], [0.538, 9.085, 24.614], [9.292, 2.697, 24.192], [2.289, 6.693, 22.594], [4.038, 6.642, 24.551], [2.29, 1.445, 22.61], [2.289, 7.939, 24.183], [3.88, 4.138, 19.246], [9.323, 0.462, 18.74], [9.289, 9.418, 22.801], [4.312, 7.744, 19.964], [5.792, 2.697, 24.192], [4.013, 10.592, 20.968], [5.831, 1.02, 20.402], [7.7, 3.873, 17.284], [2.463, 6.861, 20.416], [5.786, 6.697, 22.593], [4.054, 3.567, 17.458], [0.542, 5.28, 23.076], [2.29, 4.163, 22.795], [7.541, 9.086, 24.616], [0.54, 3.842, 24.61], [7.587, 10.678, 21.062], [9.29, 7.941, 24.184], [7.227, 2.459, 19.972], [7.377, 7.709, 19.8], [10.159, 8.531, 20.45], [5.488, 7.365, 16.535], [4.339, 2.414, 20.113], [9.298, 3.129, 16.199], [4.04, 10.532, 23.092], [0.524, 0.562, 20.883], [9.293, 6.693, 22.597], [0.547, 4.46, 19.187], [7.541, 10.533, 23.094], [5.792, 4.168, 22.797], [7.541, 1.4, 24.569], [2.29, 2.695, 24.192], [0.54, 10.532, 23.093], [9.294, 4.163, 22.793], [7.543, 5.28, 23.074], [0.543, 1.398, 24.569], [4.038, 9.084, 24.612], [9.086, 1.401, 20.462], [4.041, 1.398, 24.568], [0.223, 4.012, 17.264], [3.978, 5.439, 20.984], [1.928, 6.54, 14.63], [10.043, 8.629, 17.54], [5.791, 9.422, 22.805], [7.544, 3.842, 24.607], [5.791, 1.449, 22.61], [5.789, 7.94, 24.183], [5.182, 5.22, 12.36], [9.128, 6.93, 20.486], [1.974, 3.209, 19.832], [4.04, 5.279, 23.075], [2.289, 9.418, 22.801], [7.616, 5.412, 20.997], [9.291, 1.444, 22.611], [9.131, 4.723, 15.137], [7.538, 6.645, 24.547], [2.091, 0.416, 18.767], [2.463, 1.374, 20.456], [0.576, 5.751, 20.872], [6.011, 10.484, 18.766], [4.039, 3.84, 24.608], [7.722, 4.223, 19.219], [3.82, 7.024, 15.534], [5.847, 6.632, 20.456], [1.6, 8.483, 10.534], [2.324, 9.47, 14.167], [4.004, 2.73, 15.582], [9.312, 5.723, 18.86], [4.186, 8.014, 13.87], [5.813, 5.074, 19.146], [0.203, 9.103, 13.988], [2.703, 5.133, 12.943], [10.373, 1.963, 15.023], [3.94, 9.403, 18.123], [4.305, 5.136, 14.936], [0.118, 6.641, 16.178], [8.584, 7.874, 15.041], [1.939, 8.279, 19.19], [7.812, 9.598, 17.29], [6.762, 5.334, 15.325], [5.654, 7.65, 12.119], [2.676, 8.503, 16.248], [2.078, 3.536, 14.622], [9.578, 3.27, 19.86]]}, "run_times": ["melt and quench of 2 cells with the learned potential PET-MAD, 64 runs (164 atoms): 2,941 to 5,178 s each on 4 vCPUs (AMD EPYC, Intel Xeon).", "r²SCAN relaxation in VASP, 128 runs (164 atoms): 1,108 to 4,688 s each on 16 vCPUs (AMD EPYC, Intel Xeon).", "HSE06 single point in VASP, 4 runs (164 atoms): 1,620 to 2,258 s each on 16 vCPUs (AMD EPYC, Intel Xeon)."]}